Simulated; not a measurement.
{"formula": "MgAg6Zn12", "space_group": "R-3m", "property": "optical response and colour of a metal", "method": {"name": "r²SCAN", "program": "dft", "known_error": "In our tests on 21 metals, its reflectance near 633 nm missed the measured one by 4 percentage points in the median, but by 19 to 28 in copper, TiN and AuAl₂, and in an earlier test by 38 in VN."}, "notes": ["The spectrum is that of independent particles, without local fields or spin–orbit coupling. The free electrons' damping isn't calculated, but taken as 0.1 eV. The transitions between bands are smeared by 0.1 eV, and their lifetimes, which would smooth peaks and dips, are left out.", "A reflectance is a flat surface's at normal incidence, and the colour is that of its mirror reflection in daylight. They and ε are means over polarisations. The film is free-standing and has that mean ε, and the sunlight is AM1.5G. The sphere is far smaller than the wavelength, and a value for a range is a mean over photon energy.", "r²SCAN puts the filled d bands of Ag too high, so any transitions from them begin too low, in a true metal by some tenths of an eV.", "The lowest plasmon is taken as the first energy at which ε₁ rises through zero with an ε₂ under 2, or under 5 if that zero is sharp. The strongest peak of energy loss can lie far higher. Over 8 eV ε₁ often grazes zero, so the plasmon can be many eV wide, and another zero could have counted. Its energy hasn't been tested against measurement."], "structure": {"cell": {"a": 10.635, "c": 9.099}, "sites": [["Mg", "3a", 0, 0, 0], ["Ag", "18h", 0.089, 0.911, 0.7481], ["Zn", "18f", 0.2628, 0, 0], ["Zn", "18h", 0.1334, 0.8666, 0.4537]], "relaxed_in": "r²SCAN", "starting_structure": "a calculated one from the Alexandria database"}, "values": {"unscreened_plasma_energy_of_free_electrons_eV": 6.07, "least_unscreened_plasma_energy_over_polarisations_eV": 5.33, "polarisation_of_plasmon_and_onset": "across c", "lowest_plasmon_eV": 10.55, "interband_onset_eV": null, "reflectance_percent": {"450 nm": 76, "550 nm": 71, "633 nm": 70, "650 nm": 70}, "permittivity_at_633_nm": {"ε1": -14, "ε2": 34}, "interband_ε2": {"0.5 eV": 73, "0.75 eV": 49, "1 eV": 36, "1.25 eV": 32, "1.5 eV": 40, "2 eV": 33, "3 eV": 11, "5 eV": 2.5}, "plasmonic_quality_−ε1/ε2_at_633_nm": 0.41, "colour_CIELAB": {"L*": 88, "a*": 0, "b*": -4, "C*": 4}, "sunlight_absorbed_by_an_opaque_piece_percent": 27, "daylight_through_a_10_nm_film_percent": 12, "width_of_hyperbolic_range_eV": 0.0, "absorption_of_a_small_sphere_in_water_um2_per_um3": {"400 to 700 nm": 8.3, "700 to 1350 nm": 3.5}, "mean_interband_ε2_from_800_to_2500_nm": 43}, "ground_state": {"method": "r²SCAN", "program": "dft", "energy_above_hull_meV_per_atom": 48, "magnetic_order": "none"}, "notes_on_the_results": {"notes": ["The free electrons' plasma energy is 6.07 eV (6.4 across c and 5.3 along c). The plasmon is given for light polarised across c, where the crystal conducts best. With the transitions between bands, the lowest plasmon lies at 10.55 eV, where that polarisation's ε₁ rises through zero and ε₂, with the free electrons' part, is 1.4.", "For light polarised across c, the ε₂ of the transitions between bands is already over 1 at 0.3 eV, the lowest energy that is looked at, so no onset is given. A clear window, in which it stays under 1 just above the plasmon, is looked for only where the plasmon lies under 5 eV.", "The absorption of a small sphere of it in water has no strong, clear peak between 0.5 and 5 eV, but rises to 206 μm² per μm³ by 5 eV. The sphere's plasmon needs ε₁ near −3.5 and a small ε₂."]}, "run_times": {"this_property": ["r²SCAN single point with independent-particle optics (19 atoms, 208 k-points, 227 bands, k·p interpolation between the k-points): 5.4 min on 4 vCPUs (Intel Xeon)."]}}